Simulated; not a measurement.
{"formula": "Hf5Mn4Cu", "space_group": "P4/mmm", "property": "magnetic ground state among collinear orders", "method": {"name": "r²SCAN", "program": "dft", "known_error": "On metals of V to Ni other than oxides and halides in our tests, it told rightly whether a magnet has a net moment or is an antiferromagnet in 82 of 96, made strong magnets' net moments 14% too large on average, and gave moments to 13 of 22 that have no magnetic order. Its competing phases and elements may have used any of our builds. Put on one zero, their energies agreed within 0.13 meV per atom in nine of ten, but about one magnetic run in fifty ended in another state."}, "notes": ["The moments are spins alone, and a site's is that within a sphere whose radius is about 0.4 of its atom's shortest bond.", "A label such as Hf1 counts that element's sites, in the structure's order.", "The values with spin–orbit coupling rest on a further run, with no atom moved and the spins started along c. All the others leave it out.", "Plain r²SCAN's moments in the antiferromagnetic metals that we tested were about right where the measured ones are large, but 1 to 2 μB too high where those are about 2 μB or less. Plain r²SCAN also gives moments, small or large, to many metals that have no magnetic order.", "r²SCAN's large moments on Mn made several metals' volumes over 5% too large in our tests."], "caution": "Some of these results are doubtful; see the notes after them.", "values": {"magnetic_order": "antiferromagnetic", "kind_of_order_is_decided_in_this_method": false, "net_moment_μB_per_formula_unit": 0.0, "site_moments_μB": {"Hf1": [0.46, -0.46], "Hf2": [0.23, -0.23], "Hf3": [0.05, -0.05], "Mn1": [3.46, -3.46], "Mn2": [0.16, -0.16]}, "with_spin_orbit": {"sizes_of_spin_moments_μB": {"Hf": {"from": 0.05, "to": 0.44}, "Mn": {"from": 0.18, "to": 3.5}}}, "without_it_on_the_same_k_points": {"sizes_of_spin_moments_μB": {"Hf": {"from": 0.05, "to": 0.44}, "Mn": {"from": 0.15, "to": 3.5}}}, "list_of_orders": [{"order": "the ground state's order (spins opposed in none of the Mn1–Mn1 pairs at 3.18 Å, none at 3.65 Å and all at 13.00 Å)", "energy_meV_per_magnetic_atom": -1.6}, {"order": "parallel spins", "energy_meV_per_magnetic_atom": 0}, {"order": "spins opposed in none of the Mn1–Mn1 pairs at 3.18 Å, all at 3.65 Å and all at 13.00 Å", "energy_meV_per_magnetic_atom": 25}, {"order": "spins opposed in none of the Mn1–Mn1 pairs at 3.18 Å, all at 3.65 Å and none at 13.00 Å", "energy_meV_per_magnetic_atom": 30}, {"order": "spins opposed in all of the Mn1–Mn1 pairs at 3.18 Å, none at 3.65 Å and all at 13.00 Å", "energy_meV_per_magnetic_atom": 202}]}, "structure": {"cell": {"a": 3.174, "c": 16.679}, "sites": [["Hf", "1a", 0, 0, 0], ["Hf", "2g", 0, 0, 0.2165], ["Hf", "2g", 0, 0, 0.3987], ["Mn", "2h", 0.5, 0.5, 0.1095], ["Mn", "2h", 0.5, 0.5, 0.3092], ["Cu", "1d", 0.5, 0.5, 0.5]], "relaxed_in": "r²SCAN", "starting_structure": "a calculated one from the Alexandria database"}, "ground_state": {"method": "r²SCAN", "program": "dft", "energy_above_hull_meV_per_atom": 121}, "notes_on_the_results": {"notes": ["By their coarse meshes of k-points, the list's energies can be several meV off.", "The magnetic order is undecided, since the lowest states are too close to rank with confidence. One of them has a net moment of 5.4 μB per formula unit, and the values are for another. Spins are parallel out to 12.70 Å, and opposed in all of the Mn1–Mn1 pairs at 13.02 Å and in none at 13.09 Å. That leaves out the Mn atoms with smaller moments. The spins form (001) layers 3.6 to 13.0 Å apart, two up and two down.", "This is the lowest state found from 33 collinear starts. The list's distances and energies, per magnetic atom, are from rougher runs with fewer k-points, on the structure relaxed from parallel spins. With the two compared states relaxed and with the full k-points, this state lies 2.3 meV per magnetic atom below parallel spins. The list leaves out further states, from +52 up. The atoms that count as magnetic here are half of the Mn."]}}